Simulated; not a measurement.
{"formula": "PdCrF6", "space_group": "P-1", "property": "phonon spectrum", "method": {"name": "harmonic phonons by finite displacements in r²SCAN+U", "program": "The DFT code for the forces and phonopy 4.13 for the interpolation, with our own scripts for the force constants and sums", "known_error": "In our tests of r²SCAN on magnetic insulators, mostly with a U, the highest optical frequency at Γ, without any longitudinal shift, was typically 1% from the measured one and at worst 35% (17 crystals), and the entropy, which lacks the spins' part, up to 22% too low (4)."}, "notes": ["The force constants are from frozen waves at 8 distinct wavevectors, on a superlattice that is at least 9 Å across.", "The LO–TO splitting is from Born charges and ε∞ found by perturbation theory with PBEsol+U, on the crystal as relaxed in PBEsol+U, with a U of 2.8 eV on Cr and 3.5 eV on Pd, so the longitudinal modes and the highest frequency are less sure than the rest.", "The optical frequencies at Γ are without the shift of the longitudinal modes.", "The sums over the modes are given whether or not the crystal survives to each temperature, and leave out anharmonicity, thermal expansion and the spins' part.", "An instability between the calculated wavevectors could be missed, as could a weak one to a uniform strain.", "The Debye temperature is that of a Debye spectrum with the same mean frequency, and can lie far from the usual one, which rests on the sound waves.", "The dispersion's lines are in the reciprocal axes of the conventional cell, and run from Γ up to the wave that doubles the primitive cell. A point with * is interpolated, which is least sure for the lowest branches, and can make a real mode imaginary. At ζ = 0 the longitudinal modes have their shift for that direction. On a superlattice under 10 Å across, a low mode with * can be off by half or more, as one was in our test of HfVGe. Here the interpolation may well make the lowest modes too soft.", "Wavevectors q are in the reciprocal axes of the conventional cell.", "The remaining notes are on the crystal's structure and ground state.", "r²SCAN+U can choose the wrong magnetic order, or give one to a crystal that really has none."], "caution": "Some of these results are doubtful; see the notes after them.", "values": {"has_imaginary_modes": false, "highest_frequency_cm-1": 617, "optical_frequencies_at_gamma_cm-1": [149, 160, 167, 206, 220, 239, 250, 251, 277, 279, 310, 322, 356, 408, 424, 436, 483, 519, 521, 526, 539], "highest_longitudinal_frequency_at_gamma_cm-1": 617, "frequencies_at_zone_boundary_cm-1": {"q = (0, 1/2, 0)": [74, 76, 118, 131, 136, 169, 201, 211, 213, 230, 259, 266, 290, 292, 329, 372, 408, 423, 457, 500, 523, 525, 526, 561], "q = (1/2, 1/2, 1/2)": [94, 99, 122, 129, 150, 184, 193, 196, 199, 229, 249, 257, 291, 297, 325, 361, 442, 457, 460, 502, 521, 522, 527, 550], "q = (1/2, 0, 1/2)": [94, 99, 124, 134, 151, 174, 190, 190, 201, 232, 254, 260, 289, 300, 322, 357, 442, 460, 466, 487, 523, 526, 528, 548], "q = (1/2, 1/2, 0)": [96, 118, 129, 130, 134, 161, 165, 186, 221, 235, 261, 272, 303, 304, 355, 358, 386, 394, 435, 496, 509, 534, 579, 588], "q = (0, 0, 1/2)": [102, 111, 123, 126, 156, 173, 193, 195, 214, 222, 233, 249, 324, 331, 358, 362, 375, 386, 435, 496, 504, 534, 579, 584], "q = (1/2, 0, 0)": [105, 112, 126, 131, 152, 164, 180, 186, 215, 229, 259, 263, 308, 311, 351, 368, 375, 409, 436, 498, 507, 534, 571, 573], "q = (0, 1/2, 1/2)": [108, 115, 120, 135, 161, 161, 176, 185, 204, 227, 259, 263, 319, 319, 353, 353, 383, 389, 440, 496, 499, 534, 577, 582]}, "dispersion_cm-1": {"(ζ, 0, 0)": {"ζ = 0": [0, 0, 0, 149, 160, 167, 206, 221, 241, 250, 252, 277, 279, 310, 322, 362, 408, 425, 442, 483, 519, 521, 536, 591], "ζ = 1/8*": [30, 37, 41, 148, 156, 174, 208, 218, 229, 239, 260, 271, 284, 319, 326, 359, 400, 429, 440, 486, 514, 523, 543, 590], "ζ = 1/4*": [60, 72, 79, 143, 157, 179, 202, 206, 217, 229, 259, 269, 289, 328, 341, 352, 386, 426, 437, 492, 508, 528, 554, 586], "ζ = 3/8*": [88, 101, 110, 134, 158, 174, 184, 192, 216, 228, 257, 266, 296, 324, 349, 359, 378, 416, 437, 497, 506, 532, 564, 580], "ζ = 1/2": [105, 112, 126, 131, 152, 164, 180, 186, 215, 229, 259, 263, 308, 311, 351, 368, 375, 409, 436, 498, 507, 534, 571, 573]}, "(0, ζ, 0)": {"ζ = 0": [0, 0, 0, 149, 161, 167, 206, 227, 239, 250, 255, 277, 279, 310, 322, 361, 408, 424, 437, 483, 519, 521, 526, 614], "ζ = 1/8*": [5, 20, 56, 145, 156, 172, 209, 219, 233, 240, 255, 278, 290, 312, 323, 349, 408, 424, 441, 485, 519, 522, 526, 611], "ζ = 1/4*": [33, 41, 104, 140, 146, 181, 191, 218, 220, 243, 245, 281, 291, 314, 330, 337, 408, 424, 449, 491, 516, 522, 525, 601], "ζ = 3/8*": [62, 63, 126, 131, 143, 167, 193, 213, 224, 227, 253, 276, 287, 300, 329, 361, 408, 423, 455, 501, 513, 522, 526, 580], "ζ = 1/2": [74, 76, 118, 131, 136, 169, 201, 211, 213, 230, 259, 266, 290, 292, 329, 372, 408, 423, 457, 500, 523, 525, 526, 561]}, "(0, 0, ζ)": {"ζ = 0": [0, 0, 0, 149, 163, 167, 206, 228, 240, 250, 251, 278, 279, 310, 322, 358, 408, 426, 436, 483, 519, 526, 535, 599], "ζ = 1/8*": [29, 35, 46, 149, 163, 164, 205, 224, 236, 243, 249, 271, 287, 315, 328, 355, 403, 423, 437, 485, 514, 527, 544, 598], "ζ = 1/4*": [56, 68, 89, 146, 153, 170, 203, 216, 228, 232, 241, 261, 301, 329, 341, 348, 392, 412, 437, 490, 507, 530, 557, 595], "ζ = 3/8*": [82, 98, 123, 137, 144, 177, 197, 203, 220, 224, 234, 253, 315, 339, 345, 357, 380, 397, 436, 495, 504, 533, 570, 590], "ζ = 1/2": [102, 111, 123, 126, 156, 173, 193, 195, 214, 222, 233, 249, 324, 331, 358, 362, 375, 386, 435, 496, 504, 534, 579, 584]}}, "density_of_states": {"bin_width_cm-1": 40, "percent_of_modes": [0, 3, 7, 10, 11, 10, 8, 6, 8, 5, 5, 4, 8, 8, 5, 0]}, "mean_frequency_cm-1": 305, "mean_frequency_by_element_cm-1": {"Pd": 220, "Cr": 329, "F": 316}, "debye_temperature_of_the_mean_frequency_K": 586, "widest_gap_cm-1": 17, "branch_groups": [{"branches": 19, "range_cm-1": [0, 466], "kinetic_energy_percent": {"F": 73, "Pd": 14, "Cr": 12}}, {"branches": 5, "range_cm-1": [483, 617], "kinetic_energy_percent": {"F": 81, "Cr": 13}}], "zero_point_energy_meV_per_atom": 56.8, "vibrational_free_energy_meV_per_atom": {"50 K": 57, "100 K": 55, "200 K": 45, "298 K": 27, "600 K": -67, "1000 K": -249}, "vibrational_entropy_J_per_K_mol_atoms": {"50 K": 1.3, "100 K": 5.2, "200 K": 14.1, "298 K": 21.5, "600 K": 37.1, "1000 K": 49.4}, "isochoric_heat_capacity_J_per_K_mol_atoms": {"50 K": 3.0, "100 K": 8.9, "200 K": 16.8, "298 K": 20.4, "600 K": 23.6, "1000 K": 24.5}, "isochoric_specific_heat_at_298_K_J_per_g_K": 0.599, "mean_on_site_force_constant_N_per_m": {"Pd": 438, "Cr": 412, "F": 136}, "rms_displacement_along_one_axis_at_298_K_Å": null, "rms_displacement_along_one_axis_at_0_K_Å": null, "rms_displacement_by_axis_at_298_K_Å": null}, "structure": {"cell": {"a": 4.885, "b": 4.906, "c": 5.301, "alpha": 63.32, "beta": 89.68, "gamma": 61.19}, "sites": [["Pd", "1a", 0, 0, 0], ["Cr", "1f", 0.5, 0, 0.5], ["F", "2i", 0.1105, 0.1503, 0.253], ["F", "2i", 0.2517, 0.1565, 0.7422], ["F", "2i", 0.4269, 0.4607, 0.2674]], "relaxed_in": "r²SCAN+U (U = 1 eV on Cr)", "starting_structure": "a calculated one, made by putting other elements into a structure from the Materials Project or the Crystallography Open Database and relaxing it with the learned potential PET-OMat"}, "ground_state": {"method": "r²SCAN+U", "program": "dft", "energy_above_hull_meV_per_atom": 42, "magnetic_order": "antiferromagnetic"}, "notes_on_the_results": {"notes": ["No mode is imaginary at the wavevectors that were calculated. Between them the interpolation dips to 4i cm⁻¹ in a few modes, which is probably its own error.", "The zone's boundary is listed only where a wave doubles the cell. The softest mode there has 48% of its kinetic energy on Pd, 33% on F and 19% on Cr, and moves the atoms mostly along c.", "The displacements are unsettled and may be far off, and the sums at 50 to 200 K are less sure than the rest, since they rest on the longest waves, which the interpolation makes too soft.", "The forces are those of its calculated antiferromagnetic order at 0 K.", "The remaining notes are on the crystal's structure and ground state.", "The crystal has moments on Pd, which has no U, and in our tests on such compounds the gap in r²SCAN+U was typically a third of HSE06's."]}, "run_times": {"this_property": ["r²SCAN+U single point, 124 runs (spin-polarised): from 24 s (16 atoms, 320 k-points) to 89 s (32 atoms, 160 k-points) on 16 vCPUs (AMD EPYC), summing to 1.9 h.", "PBEsol+U single point, 6 runs (16 atoms, spin-polarised): from 10 s (32 k-points, light settings) to 49 s (210 k-points) on 4 vCPUs, summing to 2.5 min.", "PBEsol+U search for the lowest filling of the orbitals, 2 runs (16 atoms, 18 k-points, spin-polarised, light settings): 4 to 18 s each on 4 vCPUs.", "PBEsol+U relaxation (16 atoms, 96 k-points, spin-polarised, 7 steps): 22 s on 16 vCPUs (Intel Xeon 6975P-C).", "PBEsol+U single point with band energies, 2 runs (16 atoms, 210 k-points, spin-polarised): 25 s (bands at 75 k-points) and 56 s (bands at 356 k-points) on 4 vCPUs (AMD EPYC 9R45).", "PBEsol+U DFPT permittivity and Born charges with their ground state (16 atoms, 120 k-points, further k-points of its own for the field's response, spin-polarised): 29 s on 16 vCPUs (AMD EPYC).", "phonopy, phonon spectrum and thermal properties from given force constants (8 atoms): 4 s on 4 vCPUs (Intel Xeon).", "phonopy, phonon density of states from given force constants (8 atoms): 2 s on 4 vCPUs (Intel Xeon).", "phonopy, phonon dispersion from given force constants (8 atoms): 1 s on 4 vCPUs (Intel Xeon).", "Together these used 31 vCPU-hours."]}}